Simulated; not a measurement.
{"title": "Diffusion of Ti through Ni₃Si, by Ni vacancies", "series": ["Guests in Ni₃Si, on the Ni site", "Ti in silicides, on a metal's site"], "method": "Plane-wave PAW DFT in our DFT code, in a neutral periodic cell of the ideal crystal, of fixed size, at 0 K, with no zero-point energy or spin–orbit coupling. The learned potential PET-MAD-S 1.6 proposed starting structures, and gives none of the values. r²SCAN relaxed them with quicker settings: a 2×2×2 k-mesh, a smearing of 0.2 eV, coarser grids, larger cores for a host's late metals, and plane waves that fade out around 390 eV. r²SCAN's energies are single points at those structures, on a 7×7×7 mesh (interpolated from a coarser one) with that cutoff at 510 eV and a search for lower electronic and magnetic states, and are extrapolated from a smearing of 0.1 eV to none. PBEsol, RPBE and optB86b-vdW gave single points on the coarse mesh, with spin only where r²SCAN has moments and with those structures stretched to each one's own lattice, and take r²SCAN's correction for the mesh.", "search": "The potential found 9 forms and tried 43 paths between them. r²SCAN then made 10 relaxations, screened the saddles that could matter by single points, and made 6 climbing-image elastic bands, from bent starts. No saddle's vibrations were calculated. The search allows one vacancy, within 4.5 Å of the guest, and at most one host atom on a wrong site, so it leaves out clusters of vacancies. This is diffusion through the perfect lattice, while in a real film grain boundaries are often much faster.", "definitions": "The migration barrier is the highest saddle of the lowest path found on which the guest can travel without end, over the defect's lowest form. The pair has to travel as a whole, so the vacancy must also get round the guest, or leave it and come back. A binding energy is positive where the two attract. The activation energies are the highest saddle over the lone guest on its site, with and without the cost of making the vacancy, and hold at low temperature while few guests are paired. But where a vacancy costs less than the binding energy, most guests on these sites are paired in equilibrium, so the one with equilibrium vacancies counts from the pair, and equals the migration barrier. Clusters aren't allowed for. A guest that prefers another sort of site has to pay that difference too. A removed host atom goes to a reservoir at either of two limits. Each is where the host meets that pure element (face-centred cubic Ni; diamond-cubic Si) or, if that comes first, where the other element's vacancies cost nothing. Each method has its own limits, which are named as in r²SCAN. These are outer bounds, which ignore antisites, the host's other compounds and any that the guest would form. A relaxation volume is by how much the defect would swell a free crystal, and directions are on the conventional cell's three axes.", "known_errors": "Against measurements, the main method's activation energies with equilibrium vacancies, taken at a pure element's chemical potential or midway between the two and not at these records' narrower limits, were 51% off on average (2.25 eV, and at worst 101% too high, for Mo in MoSi₂) for 10 cases in TiC, ZrC, NbC, NiAl, MoSi₂, TiSi₂, CoSi₂ and TiN, and 9 were too high. That misses our mark for the values. The other functionals erred alike. The cell's size and the search's limits explain a part. The rest, which wasn't tested, is probably that real samples are off stoichiometry, and diffuse by clusters of defects or along boundaries. So diffusion in a real film may be many decades faster. The barrier wasn't checked apart from the other terms. In tests, a final mesh 1.6 times as dense moved 9 barriers by 0.01 eV on average (0.4% of their size, and 0.03 eV at most), and 21 vacancies' formation energies by 0.03 eV on average (1.4% of their size, and 0.13 eV at most). Cells of twice the size moved 14 barriers by 0.09 eV on average (3.0% of their size, and 0.39 eV at most), and 12 vacancies' formation energies by 0.07 eV on average (2.3% of their size, and 0.29 eV at most). VASP in our DFT code's place moved 7 barriers by 0.01 eV on average (0.3% of their size, and 0.02 eV at most), and 4 vacancies' formation energies by 0.01 eV on average (0.3% of their size, and 0.02 eV at most). The search can miss a lower path or form. Of 53 routes that a test searched again, twice as hard and with other potentials, 4 ended with a saddle or a resting form over 0.1 eV lower, and 2 with one that much higher, by up to 23% of the barrier. Binding energies are less sure in proportion. The denser mesh moved 7 of them by 0.03 eV on average (9% of their size, and 0.06 eV at most), and the larger cells moved 10 by 0.04 eV (10%, and 0.14 eV at most).", "doubts": ["Some of these results are doubtful; see the notes after them."], "host": {"name": "Ni₃Si", "structure": "Cu₃Au type", "space_group": "Pm-3m (221)", "r²SCAN lattice constants, Å": [3.464, 3.464, 3.464], "r²SCAN bulk modulus, GPa": 240, "supercell": "108 sites, at least 10.39 Å from their images", "formation energy, eV per atom": {"r²SCAN": -0.43, "PBEsol": -0.53, "RPBE": -0.43, "optB86b-vdW": -0.45}, "r²SCAN mean Bader charges, e": {"Ni": -0.16, "Si": 0.47}, "r²SCAN chemical potentials, in eV from the pure elements'": {"Ni-rich": {"Ni": 0.0, "Si": -1.74}, "Si-rich": {"Ni": -0.58, "Si": 0.0}}}, "values": {"migration barrier, eV": {"r²SCAN": 1.17, "PBEsol": 1.13, "RPBE": 0.93, "optB86b-vdW": 1.0}, "vacancy's formation energy, eV": {"against pure Ni": {"r²SCAN": 1.57, "PBEsol": 1.7, "RPBE": 1.43, "optB86b-vdW": 1.56}, "Ni-rich": {"r²SCAN": 1.57, "PBEsol": 1.7, "RPBE": 1.43, "optB86b-vdW": 1.56}, "Si-rich": {"r²SCAN": 0.99, "PBEsol": 1.0, "RPBE": 0.86, "optB86b-vdW": 0.96}}, "activation energy with equilibrium vacancies, eV": {"Ni-rich": {"r²SCAN": 2.54, "PBEsol": 2.66, "RPBE": 2.2, "optB86b-vdW": 2.41}, "Si-rich": {"r²SCAN": 1.96, "PBEsol": 1.95, "RPBE": 1.63, "optB86b-vdW": 1.81}}, "binding energy of the lowest pair, eV": {"r²SCAN": 0.19, "PBEsol": 0.18, "RPBE": 0.16, "optB86b-vdW": 0.15}, "activation energy at a fixed concentration of vacancies, eV": {"r²SCAN": 0.98, "PBEsol": 0.95, "RPBE": 0.77, "optB86b-vdW": 0.85}, "r²SCAN binding energy of a pair 4.24 Å apart, partly with the quicker settings, eV": 0.01, "the path's highest hop that moves the guest": {"in which": "the guest moves 1.94 Å", "its top over the lowest pair, eV": {"r²SCAN": 0.4, "PBEsol": 0.34, "RPBE": 0.32, "optB86b-vdW": 0.33}}, "directions": "That barrier is for travel in all three dimensions.", "agreement": "r²SCAN, PBEsol, RPBE and optB86b-vdW put the migration barrier from 0.93 to 1.17 eV, a spread of 21% of r²SCAN's value."}, "rates": {"about": "Each is log₁₀ of a rate in s⁻¹, as ν exp(−E/kT) with that functional's energy. ν is 4.2 THz, the frequency in a sine-shaped well of the limiting hop's r²SCAN height, length and mass. That leaves out the entropy and the number of equivalent hops, which can add two or more decades, and an error of 0.1 eV is 0.75 decades at 400 °C.", "one pair's passages over the highest saddle": {"100 °C": {"r²SCAN": -3.2, "PBEsol": -2.6, "RPBE": 0.1, "optB86b-vdW": -0.9}, "400 °C": {"r²SCAN": 3.9, "PBEsol": 4.2, "RPBE": 5.7, "optB86b-vdW": 5.1}, "800 °C": {"r²SCAN": 7.1, "PBEsol": 7.3, "RPBE": 8.3, "optB86b-vdW": 7.9}}}, "the lowest form, in r²SCAN": {"form": "The guest is on a site of Ni, 0.25 Å from its centre. Empty site: Ni (2.2 Å from the guest).", "guest's nearest atoms' distances, Å": {"Ni": [2.37, 2.37, 2.46, 2.48, 2.55, 2.55, 2.62], "Si": [2.56, 2.56, 2.69, 2.69]}, "guest's Bader charge, e": 1.42, "guest's Bader volume, Å³": 9.0, "guest's moment, μB": 0.0, "relaxation volume, Å³": 2.9, "atoms around the guest (x y z from it, Å)": "Ni -1.79 0.15 1.54; Ni 1.79 0.15 1.54; Ni 0.00 1.91 1.55; Ni 0.00 -1.56 -1.94; Ni 1.74 0.17 -1.86; Ni -1.74 0.17 -1.86; Si 1.93 -1.68 -0.21; Si -1.93 -1.68 -0.21; Ni 0.00 1.90 -1.81; Si -1.80 1.99 -0.17; Si 1.80 1.99 -0.17; Ni 0.00 -3.11 -0.13; Ni 0.00 0.11 3.22; Ni 3.47 0.19 -0.18; Ni -3.47 0.19 -0.18"}, "the highest saddle, in r²SCAN": {"on a hop in which": "an atom of Ni moves 2.33 Å", "that atom's nearest atoms' distances, Å": {"Si": [2.2, 2.2], "Ni": [2.37, 2.37, 2.52, 2.61, 2.81], "Ti": [2.68]}, "guest's nearest atoms' distances, Å": {"Ni": [2.41, 2.41, 2.46, 2.48, 2.54, 2.54, 2.59, 2.68], "Si": [2.57, 2.57, 2.67, 2.67]}, "guest's Bader charge, e": 1.42, "guest's Bader volume, Å³": 8.8, "guest's moment, μB": 0.0, "relaxation volume, Å³": 5.3, "atoms around the guest (x y z from it, Å)": "Ni 0.16 1.87 1.51; Ni 0.16 -1.87 1.51; Ni 1.79 0.00 1.69; Ni -1.59 0.00 -1.91; Ni 0.14 -1.75 -1.83; Ni 0.14 1.75 -1.83; Si -1.68 -1.93 -0.18; Si -1.68 1.93 -0.18; Ni 1.86 0.00 -1.80; Si 1.95 -1.82 -0.14; Si 1.95 1.82 -0.14; Ni -0.90 0.00 2.53; Ni -3.14 0.00 -0.10"}, "path": {"about": "Energies here are r²SCAN's with the quicker settings, over form A, which is the lowest with the final ones. These hops can be repeated without end, and each round advances the guest by 2.0 Å along [1 -1 1] on average.", "forms": {"A": {"energy, eV": 0.0, "form": "The guest is on a site of Ni, 0.25 Å from its centre. Empty site: Ni (2.2 Å from the guest)."}, "B": {"energy, eV": 0.26, "form": "The guest is on a site of Ni, 0.02 Å from its centre. Empty site: Ni (3.4 Å from the guest)."}, "C": {"energy, eV": 0.15, "form": "The guest is on a site of Ni, 0.01 Å from its centre. Empty site: Ni (3.5 Å from the guest)."}}, "hops": [{"from": "A", "to": "B", "in which": "an atom of Ni moves 2.33 Å", "top, eV": 1.18}, {"from": "B", "to": "A", "in which": "an atom of Ni moves 2.33 Å", "top, eV": 1.18}, {"from": "A", "to": "C", "in which": "an atom of Ni moves 2.17 Å", "top, eV": 0.93}, {"from": "C", "to": "A", "in which": "an atom of Ni moves 2.17 Å", "top, eV": 0.93}, {"from": "A", "to": "A", "in which": "the guest moves 1.94 Å", "top, eV": 0.38}]}, "notes_on_the_results": {"doubts": ["A host atom's hop limits the path, and atoms can take wrong sites well under its top. Cycles with two host atoms on wrong sites weren't tried, so the barrier is an upper bound."]}, "run_times": ["r²SCAN relaxation of the perfect supercell, in our DFT code (108 atoms): 38 s on 16 vCPUs (AMD EPYC).", "r²SCAN single points at the full cutoff, on the fine mesh with a search for lower electronic states, and on the coarse mesh, in our DFT code, 9 runs (107 to 108 atoms): 43 to 80 s each on one H100.", "single points in PBEsol, RPBE, optB86b-vdW, in our DFT code, 4 runs (107 to 108 atoms): 12 to 38 s each on one H100.", "relaxations of a reference crystal or molecule in each functional, in our DFT code, 8 runs (1 to 8 atoms): 6 to 20 s each on 8 vCPUs (AMD EPYC).", "a search for forms and paths with the learned potential PET-MAD-S 1.6, which only proposes structures (107 atoms): 413 s on 8 vCPUs (AMD EPYC).", "a stretch of the search for the lowest path, which is many r²SCAN relaxations and elastic bands, in our DFT code (107 atoms): 93 s on one H100.", "a search for single sites' forms with the learned potential PET-MAD-S 1.6, which only proposes structures, 2 runs (107 to 108 atoms): 55 to 270 s each on 4 vCPUs (Intel Xeon).", "r²SCAN relaxations of one site, in our DFT code, 2 runs (107 to 108 atoms): 84 to 102 s each on 8 vCPUs (AMD EPYC)."]}